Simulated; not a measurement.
{"formula": "HoSbO4", "space_group": "P2_1/c", "property": "refractive index and optical absorption", "method": {"name": "r²SCAN by independent particles, moved to HSE06's gap, without excitons, local fields, phonons or spin–orbit coupling", "program": "our DFT code", "known_error": "We have no test with 4f electrons held in the core, and in our tests on 54 other crystals with direct gaps over 1.2 eV, it missed the refractive index measured below the gap by 3% on average."}, "notes": ["If p, d or f levels of Sb form a band edge, spin–orbit coupling mixes them, which can brighten a weak or forbidden transition, though not one that parity forbids, and can shrink the spread between polarisations. The 4f electrons of Ho are held in the core, so every transition from or to them is missing, and the real crystal can absorb light below these onsets.", "The remaining notes are on the crystal's structure and ground state.", "Ho is calculated as trivalent, with its 4f electrons held in the core, so their moment and levels are left out. Its PAW file is pslibrary's, regenerated with an added f projector that was set by agreement with VASP.", "The gap in r²SCAN is usually too narrow, but the 4f levels that are left out, above all Pr's and Tb's, can really lie inside a wide gap, and make the real one narrower still.", "The ground state's values with spin–orbit coupling are our DFT code's without it, plus the changes that VASP finds in r²SCAN, since our DFT code can't add it with our PAW files that hold 4f electrons in the core."], "structure": {"cell": {"a": 7.554, "b": 5.314, "c": 7.456, "beta": 98.61}, "sites": [["Ho", "4e", 0.1448, 0.2249, 0.3893], ["Sb", "4e", 0.3366, 0.7307, 0.1926], ["O", "4e", 0.1131, 0.5223, 0.1742], ["O", "4e", 0.1771, 0.0101, 0.119], ["O", "4e", 0.3299, 0.6181, 0.9384], ["O", "4e", 0.4323, 0.0948, 0.808]], "relaxed_in": "r²SCAN", "starting_structure": "a calculated one from the Materials Project"}, "values": {"refractive_index_at_long_wavelengths": 1.94, "electronic_permittivity": 3.77, "refractive_index_at_589_nm": 1.97, "refractive_index_at_589_nm_by_polarisation": {"at 30° from a": 1.95, "at 38° from c": 1.98, "along b": 1.99}, "birefringence_at_long_wavelengths": 0.044, "birefringence_at_589_nm": 0.045, "abbe_number": 41, "onset_of_direct_absorption_at_1_per_μm_eV": 4.48, "onset_above_band_gap_eV": 0.17, "onset_of_direct_absorption_at_10_per_μm_eV": 5.2, "direct_absorption_at_589_nm_per_μm": 0, "efficiency_of_an_ideal_solar_cell_0.5_μm_thick_by_direct_absorption_percent": 0.0}, "ground_state": {"method": "r²SCAN", "program": "our DFT code", "energy_above_hull_meV_per_atom": 0, "magnetic_order_without_4f_moments": "none"}, "notes_on_the_results": {"notes": ["Every transition is moved up by 1.03 eV, which makes the least direct gap 4.41 eV, as in HSE06. The band gap in HSE06 is 4.31 eV, and without phonons nothing is absorbed between the two.", "The transition across r²SCAN's least direct gap, at Γ, is weak: its Kane energy 2|p|²/m is 0.47 eV, as a mean over polarisations. The first transition at that point whose mean Kane energy is 1 eV or more lies 0.25 eV higher.", "Some polarisation reaches 1 per μm at 4.43 eV, and at 4.65 eV all of them do, a spread of 0.22 eV. The first polarisation lies along b and the last at 21° from a, 90° apart.", "Up to 11 eV, the mean ε₂, smoothed by 0.1 eV, has peaks of 2.2 at 6.6 eV and 5.9 at 10.5 eV.", "The onsets share the error of HSE06's gap. In our tests on crystals other than halides to which it gave 4 to 6 eV, HSE06 missed 14 measured band gaps by 0.4 eV on average, nearly always too narrow, and 28 edges of absorption by as much, either way."]}, "run_times": {"this_property": ["Our DFT code, HSE06 single point with band energies (24 atoms, 16 k-points, bands at 1 k-point): 79 s on 16 vCPUs (Intel Xeon).", "Our DFT code, r²SCAN single point with independent-particle optics (24 atoms, 54 k-points, 187 bands, k·p interpolation between the k-points): 6.5 min on 4 vCPUs (Intel Xeon).", "Our DFT code, r²SCAN single point with independent-particle optics (24 atoms, 54 k-points, 1 k-point for the optics, 57 empty bands): 58 s on 4 vCPUs (Intel Xeon).", "Together these used 51 vCPU-minutes."]}}